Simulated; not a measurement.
{"formula": "Ti2In", "space_group": "Cmcm", "property": "orbital make-up of the electronic states", "method": {"name": "r²SCAN, with Löwdin's projections of the states", "program": "our DFT code", "known_error": "In our tests on 61 crystals, our DFT code and VASP agreed within 0.05 eV on a centre and 1 point on a share nine times in ten, but another choice of orbitals often changes a share by 10 to 60% of itself, and typically moves a centre by 0.1 eV, or by 0.3 for an early metal's d and 0.7 for a metal's p."}, "notes": ["Our DFT code projects the states on free atoms' orbitals, made orthogonal by Löwdin's method, and our own script averages over energy, so counts and shares are approximate.", "A shell's centre is the mean energy of the middle 80% of its filled states, over all its element's atoms, and its marks are the means around their 10% and 90% points. Its count includes its share of the bonds, so a formally empty shell has one too.", "Energies are from the Fermi level, and states are counted down to −17 eV. A shell may have gaps between its marks, so its centre is a mean and needn't be a level. Weight in a distant band can pull a mark far out, and the centre too.", "Densities of states are of both spins, and are converged to about 5%, except beside narrow peaks and in dips. Those at the Fermi level are averaged over about 0.1 eV, so beside a steep edge they take in its tail.", "The rest of the states lies in shells that aren't named, such as most elements' outer s, or in no orbital, as between the atoms. Most metals' empty p shells aren't projected on, so their neighbours' counts and shares take in part of that weight.", "These states are calculated without spin–orbit coupling, which would split In 5p."], "caution": "The crystal's structure or ground state is in some doubt; see the notes after the results.", "structure": {"cell": {"a": 3.164, "b": 14.681, "c": 4.823}, "sites": [["Ti", "4c", 0, 0.0684, 0.25], ["Ti", "4c", 0, 0.7302, 0.25], ["In", "4c", 0, 0.3949, 0.25]], "relaxed_in": "r²SCAN", "starting_structure": "a calculated one from the Open Quantum Materials Database"}, "values": {"filled_shells": {"Ti 3d": {"electrons_per_atom": 2.9, "centre_eV": -1.1, "lower_mark_eV": -3.1, "upper_mark_eV": -0.3}, "In 5s": {"electrons_per_atom": 1.2, "centre_eV": -6.05, "lower_mark_eV": -7.9, "upper_mark_eV": -2.9}, "In 5p": {"electrons_per_atom": 2.6, "centre_eV": -2.48, "lower_mark_eV": -5.5, "upper_mark_eV": -0.8}}, "states_at_the_fermi_level_per_eV_per_atom": 0.53, "mean_states_per_eV_per_atom_in_ranges_from_the_fermi_level": {"−1.5 to 0 eV": 1.19, "−0.3 to 0 eV": 0.76, "0 to 0.3 eV": 0.53, "0 to 1.5 eV": 0.95}, "shares_at_the_fermi_level_percent": {"Ti 3d": 85, "In 5p": 8, "the rest": 7}, "states_at_the_fermi_level_per_eV_per_atom_of_its_element": {"Ti 3d": 0.67, "In 5s": 0.007, "In 5p": 0.13}}, "ground_state": {"method": "r²SCAN", "program": "our DFT code", "energy_above_hull_meV_per_atom": 0, "magnetic_order": "antiferromagnetic"}, "notes_on_the_results": {"notes": ["Within 1.5 eV of the Fermi level the density of states, per eV and atom and averaged over about 0.1 eV, is highest (1.67) at −0.50 eV. It stays above half of that from −1.43 to −0.18 eV. Within 1.5 eV of the Fermi level it is lowest (0.50) at +0.35 eV.", "The remaining notes are on the crystal's structure and ground state.", "Only some starts reach its moments, and DFT often gives such a metal moments that the real one lacks, so this one's may not be real.", "In its magnetic order, a distortion strains the crystal by up to 0.5% and shifts atoms by up to 0.02 Å, which is averaged out in the structure that is given."]}, "run_times": {"this_property": ["Our DFT code, r²SCAN single point with density of states (12 atoms, 240 k-points, 1,386-point k-mesh for the density of states, spin-polarised): 87 s on 16 vCPUs (AMD EPYC)."]}}